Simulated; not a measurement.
{"formula": "Ba3ZnSb2O9", "space_group": "P6_3/mmc", "property": "the electronic and static permittivities, Born charges and optical vibrations at Γ", "method": {"name": "the dielectric response, starting from the crystal as relaxed in RPBE", "program": "our DFT code", "run_in": "RPBE", "as_run": ["Our DFT code calculated the response to a field and the vibrations at Γ by perturbation theory in RPBE, for the relaxed crystal."], "by_quantity": ["birefringence: RPBE, of the electrons alone, at long wavelengths; in size", "refractive index: RPBE, of the electrons alone, at long wavelengths"], "in_general": "Perturbation theory gives the electronic permittivity and, except in most magnets, the Born charges. Where it can't take the ground state's functional, another stands in. Harmonic vibrations give the ions' part. Against measurements, r²SCAN's electronic permittivity was typically 5% off (HSE06's 2%), at worst 31% high or 66% low, and the top frequency 3%. Across 120 crystals, r²SCAN's static permittivity was typically 4% off below 20, and 21% above. Our DFT code gives the electrons' response and force constants. A repeat uses VASP. Our own scripts take slopes where runs give only forces or Berry phases, impose symmetry and sum rules, find the modes, and apply Gonze and Lee's formulas."}, "notes": ["Our DFT code calculated the response to a field and the vibrations at Γ by perturbation theory in RPBE, for the relaxed crystal."], "caution": "Some of these results are doubtful; see the notes after them.", "structure": {"cell": {"a": 5.996, "c": 14.866}, "sites": [["Ba", "2b", 0, 0, 0.25], ["Ba", "4f", "1/3", "2/3", 0.0854], ["Zn", "2a", 0, 0, 0], ["Sb", "4f", "1/3", "2/3", 0.6525], ["O", "6h", 0.5188, 0.0376, 0.25], ["O", "12k", 0.1702, 0.3404, 0.5846]], "relaxed_in": "RPBE", "starting_structure": "a measured one from the Crystallography Open Database"}, "values": {"electronic_permittivity": 4.33, "static_permittivity": null, "refractive_index": 2.081, "birefringence": 0.048, "lowest_optical_vibration_at_Γ_in_cm⁻¹": -68, "highest_vibration_at_Γ_without_the_longitudinal_shift_in_cm⁻¹": 681, "highest_vibration_at_Γ_with_the_longitudinal_shift_in_cm⁻¹": 681}, "notes_on_the_results": {"notes": ["Electronic permittivity ε∞, with the ions held: 4.26 in the plane of a and b and 4.47 along c, with a mean of 4.33. Well below the gap and above the vibrations, the mean gives a refractive index of 2.081, and the birefringence is 0.048, with the higher index for a field along c.", "Born charges in e, as means over directions: Ba1 +2.76, Ba2 +2.84, Zn +2.96, Sb +4.06 (principal values +3.67, +3.67 and +4.86), O1 −2.09 (principal values −2.60, −1.99 and −1.69), O2 −2.21 (principal values −3.04, −1.81 and −1.78).", "The static permittivity is too unsure to count as a result. A vibration at Γ is imaginary, at 68i cm⁻¹, so in RPBE the crystal would distort, unless zero-point motion or heat holds it. The ions' response holds only at a minimum. Moving the atoms along the vibration at 68i cm⁻¹ would lower the space group to P6_3/m. As calculated, the static permittivity would be 32.8 in the plane of a and b and 42.0 along c, with a mean of 35.8.", "Optical vibrations at Γ, without the longitudinal shift, run from 68i to 681 cm⁻¹, and number 87. Other imaginary ones lie at 54i cm⁻¹. The lowest one's kinetic energy is 100% O, and the highest one's 94% O. With the field that a long polar wave brings, the polar vibrations reach 656 cm⁻¹ at most, so the highest frequency is still the 681 of one that isn't polar.", "By site, the lowest vibration's kinetic energy is 81% O2 and 19% O1."], "on_the_method": {"caveats": ["The static permittivity is too unsure to count as a result. A vibration at Γ is imaginary, at 68i cm⁻¹, so in RPBE the crystal would distort, unless zero-point motion or heat holds it.", "Other imaginary ones lie at 54i cm⁻¹."]}}, "run_times": {"this_calculation": ["Our DFT code, RPBE DFPT Γ-point phonons, permittivity and Born charges with their ground state (30 atoms, 50 k-points, 50-point k-mesh for the density and further k-points of its own for the field's response): 4.0 min on 16 vCPUs (Intel Xeon)."]}}